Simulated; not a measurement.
{"formula": "PtCu2Zn4", "space_group": "I4/mmm", "property": "orbital make-up of the electronic states", "method": {"name": "r²SCAN, with Löwdin's projections of the states", "program": "our DFT code", "known_error": "In our tests on 61 crystals, our DFT code and VASP agreed within 0.05 eV on a centre and 1 point on a share nine times in ten, but another choice of orbitals often changes a share by 10 to 60% of itself, and typically moves a centre by 0.1 eV, or by 0.3 for an early metal's d and 0.7 for a metal's p."}, "notes": ["Our DFT code projects the states on free atoms' orbitals, made orthogonal by Löwdin's method, and our own script averages over energy, so counts and shares are approximate.", "A shell's centre is the mean energy of the middle 80% of its filled states, over all its element's atoms, and its marks are the means around their 10% and 90% points. Its count includes its share of the bonds, so a formally empty shell has one too.", "In our tests against measurement (in arXiv:1505.05245 and arXiv:2007.11150), r²SCAN put the d states of Zn and Cd 1.6 to 3.2 eV too high.", "Energies are from the Fermi level, and states are counted down to −12 eV, or −17 for Zn 3d. A shell may have gaps between its marks, so its centre is a mean and needn't be a level. Weight in a distant band can pull a mark far out, and the centre too.", "Densities of states are of both spins, and are converged to about 5%, except beside narrow peaks and in dips. Those at the Fermi level are averaged over about 0.1 eV, so beside a steep edge they take in its tail.", "These states are calculated without spin–orbit coupling, which would split Pt 5d."], "caution": "Some of these results are doubtful; see the notes after them.", "values": {"filled_shells": {"Pt 5d": {"electrons_per_atom": 9.3, "centre_eV": -4.27, "lower_mark_eV": -6.7, "upper_mark_eV": -2.4}, "Cu 3d": {"electrons_per_atom": 9.8, "centre_eV": -3.35, "lower_mark_eV": -4.7, "upper_mark_eV": -2.6}, "Zn 3d": {"electrons_per_atom": 10.0, "centre_eV": -7.86, "lower_mark_eV": -8.4, "upper_mark_eV": -7.2}}, "states_at_the_fermi_level_per_eV_per_atom": 0.25, "mean_states_per_eV_per_atom_in_ranges_from_the_fermi_level": {"−1.5 to 0 eV": 0.23, "−0.3 to 0 eV": 0.24, "0 to 0.3 eV": 0.29, "0 to 1.5 eV": 0.29}, "shares_at_the_fermi_level_percent": {"Pt 5d": 13, "Cu 3d": 7, "Zn 3d": 1, "the rest": 80}, "states_at_the_fermi_level_per_eV_per_atom_of_its_element": {"Pt 5d": 0.22, "Cu 3d": 0.058, "Zn 3d": 0.004}}, "structure": {"cell": {"a": 5.38, "c": 7.023}, "sites": [["Pt", "2a", 0, 0, 0], ["Cu", "4c", 0, 0.5, 0], ["Zn", "8f", 0.25, 0.25, 0.25]], "relaxed_in": "r²SCAN", "starting_structure": "a calculated one from the Alexandria database"}, "ground_state": {"method": "r²SCAN", "program": "our DFT code", "energy_above_hull_meV_per_atom": 67, "magnetic_order": "none"}, "notes_on_the_results": {"notes": ["Within 1.5 eV of the Fermi level the density of states, per eV and atom and averaged over about 0.1 eV, is highest (0.37) at −0.45 eV. Within 1.5 eV of the Fermi level it is lowest (0.12) at −1.05 eV.", "The rest of the states lies in shells that aren't named, such as most elements' outer s, or in no orbital, as between the atoms. At the Fermi level it is so large that the named shells are a poor description. Most metals' empty p shells aren't projected on, so their neighbours' counts and shares take in part of that weight."]}, "run_times": {"this_property": ["Our DFT code, r²SCAN single point with density of states (7 atoms, 9×9×9 k-mesh, 17×17×17 k-mesh for the density of states): 15 s on 16 vCPUs (AMD EPYC)."]}}